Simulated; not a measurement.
{"formula": "Zr3InC", "space_group": "Cmcm", "property": "surface energy and work function", "of": {"face": "(0 1 0)", "termination": "half a plane of In, with 2 Zr at 1.49 Å beneath it as cut"}, "method": {"name": "r²SCAN on a slab", "program": "dft", "known_error": "In our r²SCAN tests, work functions were 0.2 eV too low on average and up to 0.7 (37 faces of 16 crystals), and five elements' mean surface energies within 21% of measurement; compounds' are untested."}, "notes": ["The surface stress is rough: in our test on one face of a metal, it went from 0.8 to 1.9 N/m with the mesh and the thickness.", "The cut leaves half of one plane on each side, and a face that ends in a whole plane can have very different values.", "The cut breaks 31.3 Zr–In (3.03 to 3.45 Å) and 12.5 Zr–Zr (3.56 Å) bonds per nm², for the two new faces together.", "The slab is bare and stoichiometric. A learned potential (PET-OMat) chose its cut and starting positions, from which r²SCAN relaxed it. A reconstruction may have been missed, and no other thickness was tried."], "caution": "The crystal's structure or ground state is in some doubt; see the notes after the results.", "values": {"surface_energy_J_per_m2": 1.62, "work_function_eV": 3.95, "tensile_surface_stress_averaged_over_directions_N_per_m": 2.7, "outer_atoms_move_out_from_slab_middle_A": {"In": -0.09}}, "structure": {"cell": {"a": 3.431, "b": 12.003, "c": 9.305}, "sites": [["Zr", "4c", 0, 0.0355, 0.25], ["Zr", "8f", 0, 0.3765, 0.0387], ["In", "4c", 0, 0.7479, 0.25], ["C", "4a", 0, 0, 0]], "relaxed_in": "r²SCAN", "starting_structure": "a calculated one from the Alexandria database", "slab": {"atoms": 30, "thickness_A": 18.0, "surface_cell": {"a": 3.43, "b": 9.31, "gamma": 90.0}}}, "ground_state": {"method": "r²SCAN", "program": "dft", "energy_above_hull_meV_per_atom": 0, "magnetic_order": "none"}, "notes_on_the_results": {"notes": ["The remaining notes are on the crystal's structure and ground state.", "Learned potentials relaxed some other structures of this formula and put them higher, and DFT didn't calculate them, so one may still be lower."]}, "run_times": {"this_property": ["The learned potential PET-OMat, first guess at the structure, which DFT may not use (10 atoms): 11 s on 4 vCPUs (AMD EPYC).", "The learned potential PET-OMat, screening and relaxations of candidate slabs, 3 runs (at most 112 atoms): from 39 s (1 face) to 7.1 min (14 faces) on 16 vCPUs (AMD EPYC), summing to 8.6 min.", "r²SCAN relaxation in a fixed cell, 3 runs (cell with vacuum): from 22 s (30 atoms, 44 k-points, 5 steps) to 59 s (20 atoms, 66 k-points, 5 steps) on 16 vCPUs, summing to 2.2 min.", "r²SCAN single point, 6 runs: from 12 s (10 atoms, 1,008 k-points) to 84 s (10 atoms, 1,152 k-points) on 16 vCPUs, summing to 3.7 min.", "Together these used 3.9 vCPU-hours.", "These runs were for 3 cuts of its faces together."]}}